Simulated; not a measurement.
{"material": "Pm-3m NiAl(110) on Pnma PtSi(101)", "family": "joints between two conductors", "design": {"substrate": "PtSi", "film": "NiAl", "fit": 1}, "method": "One abrupt interface between two stoichiometric slabs in vacuum, at 0 K, with the film strained to the substrate. Indices are on the axes of each space group's standard setting. Each crystal was relaxed beforehand in r²SCAN+rVV10 in VASP. The learned potential PET-MAD ranked its faces and endings, and with D3 chose the arrangement, and but for magnetic metals and some other magnets set the film's thinning and inner displacements and each slab's far face, which DFT holds as they are. r²SCAN+rVV10 in our DFT code (PAW, 480 eV, dipole correction) relaxed up to 6 Å on each side of the interface, and the same atoms of each slab alone, for up to three pairs of endings. The values are those of the pair with the highest work of separation less the cost of its two cuts, which is the potential's less what the bare slabs gain in DFT.", "check_against_measurements": {"summary": "The works were compared with published values for 30 pairs. The 6 pairs of solid elements, whose values rest on estimated surface energies, were 0.27 J/m² off (root mean square), but the 24 of a metal on a carbide, nitride or boride, mostly measured as liquid drops and then raised by 28% (the median by which the solid metals' calculated surface energies exceed their liquids' measured surface tensions), were 1.3 J/m² too high on average, and their differences hardly beat predicting none (1.15 against 1.26 J/m²). The work functions of 41 faces, nearly all of elements, were 0.31 eV off, and 0.11 eV too low on average. Works between other compounds, and the distance, are unchecked. About a fifth of the library was added after this comparison: most of its magnets, ordered alloys and semimetals, every crystal of over 24 atoms, and those with Pr, Nd or a noble gas.", "properties": {"work of separation": {"bar": "missed, with an error in a change of 1.18 J/m², against a bar of 0.45 and 1.44 for predicting no change", "least_change_taken_as_resolved": "1.45 J/m²"}, "contact potential": {"bar": "missed, with an error in a change of 0.41 eV, against a bar of 0.30 and 0.82 for predicting no change", "least_change_taken_as_resolved": "0.45 eV"}}}, "warnings": ["Nothing tests how far the two crystals would react in time, or whether this interface could be grown. Other faces, endings or oxygen contents can give very different values."], "substrate": {"formula": "PtSi", "space_group": "Pnma", "lattice_lengths_A": [5.611, 3.606, 5.932], "face": "(101)", "cells_in_the_ending": 1, "outer_planes_before_relaxing": "Pt₂Si, Si at 0.9 Å, Si at 1.7 Å, Pt₂Si at 2.5 Å", "on_the_relaxed_bare_face": "each element's outermost atom lies at a depth of 0.0 Å for Si and 0.1 Å for Pt", "bare_work_function_eV": 5.1}, "film": {"formula": "NiAl", "space_group": "Pm-3m", "lattice_lengths_A": [2.857, 2.857, 2.857], "face": "(110)", "cells_in_the_ending": 1, "outer_planes_before_relaxing": "NiAl, NiAl at 2.0 Å", "on_the_relaxed_bare_face": "each element's outermost atom lies at a depth of 0.0 Å for Al and 0.2 Å for Ni", "note": "The lattice lengths are the unstrained crystal's, and the bare levels the strained film's.", "bare_work_function_eV": 4.92}, "fit": "10 cells of NiAl(110) on 4 of PtSi(101), with [1-10] along [10-1], in 117.8 Å² and 216 atoms; the film is strained by +1.0% and +1.0% in the plane and −0.4% along its normal", "values": {"work_of_separation_J_per_m2": 3.13, "shortest_distance_across_A": 2.36, "contact_potential_eV": -0.18}, "standard_errors": {}, "definitions": {"work_of_separation_J_per_m2": "The energy to part the interface into two relaxed slabs, with the film still strained.", "shortest_distance_across_A": "The shortest distance between an atom of the substrate and one of the film.", "contact_potential_eV": "The film's work function less the substrate's, on the bare faces that join."}, "search": ["the learned potential PET-MAD, with D3's dispersion, relaxed 32 placings, and has a work of separation of 3.13 J/m² for this one", "PtSi ends, before relaxing and in one cell of its face, in Pt₂Si, Si at 0.9 Å, Si at 1.7 Å, Pt₂Si at 2.5 Å", "NiAl ends, before relaxing and in one cell of its face, in NiAl, NiAl at 2.0 Å"], "other_endings": [], "bonding": "shortest distance across 2.36 Å (Ni–Si, the film's atom first); contacts within 1.17 times their covalent radii and 0.7 Å of both atoms' shortest: Ni–Si 8.5 per nm² at 2.36–2.65 Å, Al–Pt 11.0 per nm² at 2.40–2.97 Å, Al–Si 3.4 per nm² at 2.56–2.65 Å, Ni–Pt 9.3 per nm² at 2.61–2.87 Å", "structure": {"cell_A": [[0.0, 8.165, 0.0], [-14.425, 0.0, 0.0], [0.0, 0.0, 35.84]], "symbols": "Pt Pt Si Si Si Si Pt Pt Pt Pt Si Si Si Si Pt Pt Pt Pt Si Si Si Si Pt Pt Pt Pt Si Si Si Si Pt Pt Pt Pt Si Si Si Si Pt Pt Pt Pt Si Si Si Si Pt Pt Pt Pt Si Si Si Si Pt Pt Pt Pt Si Si Si Si Pt Pt Pt Pt Si Si Si Si Pt Pt Pt Pt Si Si Si Si Pt Pt Pt Pt Si Si Si Si Pt Pt Pt Pt Si Si Si Si Pt Pt Ni Al Ni Al Ni Al Ni Al Ni Al Ni Al Ni Al Ni Al Ni Al Ni Al Ni Al Ni Al Ni Al Ni Al Ni Al Ni Al Ni Al Ni Al Ni Al Ni Al Ni Al Ni Al Ni Al Ni Al Ni Al Ni Al Ni Al Ni Al Ni Al Ni Al Ni Al Ni Al Ni Al Ni Al Ni Al Ni Al Ni Al Ni Al Ni Al Ni Al Ni Al Ni Al Ni Al Ni Al Ni Al Ni Al Ni Al Ni Al Ni Al Ni Al Ni Al Ni Al Ni Al Ni Al Ni Al Ni Al Ni Al Ni Al Ni Al Ni Al", "substrate_atoms": 96, "positions_from_the_learned_potential_A": [[-8.12, 4.35, 6.69], [-9.92, 0.2, 6.72], [-9.92, 5.94, 6.59], [-9.92, 2.58, 7.25], [-8.11, 0.48, 8.16], [-8.11, 5.23, 8.83], [-8.12, 2.79, 9.09], [-9.91, 6.8, 9.12], [-8.11, 0.4, 10.61], [-9.92, 4.45, 10.67], [-9.91, 2.04, 10.79], [-9.92, 6.82, 11.49], [-8.11, 4.74, 12.26], [-8.1, 1.37, 12.91], [-8.11, 7.11, 13.08], [-9.93, 3.04, 13.08], [-8.1, 4.75, 14.65], [-9.91, 0.7, 14.59], [-9.91, 6.39, 14.86], [-9.9, 3.0, 15.48], [-8.11, 0.99, 16.39], [-8.13, 5.77, 17.11], [-8.15, 3.31, 17.07], [-9.86, 7.49, 16.98], [-4.51, 4.35, 6.69], [-6.31, 0.2, 6.72], [-6.31, 5.94, 6.59], [-6.31, 2.58, 7.25], [-4.51, 0.48, 8.16], [-4.5, 5.23, 8.83], [-4.51, 2.79, 9.09], [-6.3, 6.8, 9.12], [-4.5, 0.4, 10.61], [-6.32, 4.45, 10.67], [-6.31, 2.04, 10.79], [-6.31, 6.82, 11.49], [-4.51, 4.74, 12.26], [-4.48, 1.37, 12.94], [-4.54, 7.1, 13.08], [-6.29, 3.03, 13.1], [-4.48, 4.77, 14.66], [-6.32, 0.7, 14.62], [-6.31, 6.4, 14.88], [-6.33, 3.01, 15.52], [-4.51, 0.94, 16.55], [-4.59, 5.74, 17.06], [-4.57, 3.34, 17.08], [-6.36, 7.47, 17.02], [-0.91, 4.35, 6.69], [-2.71, 0.2, 6.72], [-2.71, 5.94, 6.59], [-2.71, 2.58, 7.25], [-0.9, 0.48, 8.16], [-0.89, 5.23, 8.83], [-0.91, 2.79, 9.09], [-2.7, 6.8, 9.12], [-0.9, 0.4, 10.61], [-2.71, 4.45, 10.67], [-2.7, 2.04, 10.79], [-2.7, 6.82, 11.49], [-0.9, 4.74, 12.26], [-0.9, 1.36, 13.04], [-0.91, 7.15, 13.1], [-2.68, 3.04, 13.14], [-0.89, 4.83, 14.65], [-2.85, 0.66, 14.65], [-2.71, 6.43, 14.92], [-2.71, 2.92, 15.6], [-0.93, 0.91, 17.46], [-0.88, 5.71, 16.99], [-0.86, 3.33, 16.99], [-2.73, 7.38, 17.15], [-11.73, 4.35, 6.69], [-13.52, 0.2, 6.72], [-13.52, 5.94, 6.59], [-13.53, 2.58, 7.25], [-11.72, 0.48, 8.16], [-11.71, 5.23, 8.83], [-11.73, 2.79, 9.09], [-13.51, 6.8, 9.12], [-11.71, 0.4, 10.61], [-13.53, 4.45, 10.67], [-13.52, 2.04, 10.79], [-13.52, 6.82, 11.49], [-11.72, 4.74, 12.26], [-11.73, 1.37, 12.92], [-11.69, 7.08, 13.08], [-13.54, 3.04, 13.12], [-11.74, 4.75, 14.68], [-13.39, 0.67, 14.62], [-13.5, 6.43, 14.94], [-13.47, 2.91, 15.57], [-11.71, 0.95, 16.44], [-11.62, 5.77, 17.1], [-11.61, 3.31, 17.1], [-13.5, 7.43, 17.15], [-14.0, 2.66, 29.12], [-1.02, 0.62, 29.25], [-14.0, 0.61, 27.15], [-1.02, 2.65, 27.21], [-14.0, 2.65, 25.2], [-1.02, 0.61, 25.19], [-13.96, 0.61, 23.23], [-1.02, 2.65, 23.23], [-14.01, 2.62, 21.26], [-1.02, 0.6, 21.33], [-14.06, 0.62, 19.39], [-1.05, 2.67, 19.35], [-14.0, 6.74, 29.12], [-1.02, 4.7, 29.25], [-14.0, 4.69, 27.15], [-1.02, 6.74, 27.21], [-14.0, 6.74, 25.2], [-1.02, 4.69, 25.19], [-14.01, 4.69, 23.18], [-1.02, 6.73, 23.24], [-14.03, 6.72, 21.26], [-1.05, 4.69, 21.15], [-14.13, 4.76, 19.09], [-1.04, 6.82, 19.29], [-2.46, 2.66, 29.12], [-3.91, 0.62, 29.25], [-2.46, 0.61, 27.15], [-3.91, 2.65, 27.21], [-2.46, 2.65, 25.2], [-3.91, 0.61, 25.19], [-2.49, 0.61, 23.24], [-3.94, 2.65, 23.21], [-2.46, 2.6, 21.28], [-3.95, 0.6, 21.23], [-2.39, 0.63, 19.39], [-3.79, 2.64, 19.29], [-2.46, 6.74, 29.12], [-3.91, 4.7, 29.25], [-2.46, 4.69, 27.15], [-3.91, 6.74, 27.21], [-2.46, 6.74, 25.2], [-3.91, 4.69, 25.19], [-2.46, 4.68, 23.17], [-3.93, 6.73, 23.22], [-2.45, 6.74, 21.3], [-3.85, 4.68, 21.19], [-2.42, 4.76, 18.83], [-3.85, 6.8, 19.35], [-5.35, 2.66, 29.12], [-6.79, 0.62, 29.25], [-5.35, 0.61, 27.15], [-6.79, 2.65, 27.21], [-5.35, 2.65, 25.2], [-6.79, 0.61, 25.19], [-5.4, 0.61, 23.16], [-6.82, 2.64, 23.16], [-5.35, 2.64, 21.17], [-6.81, 0.62, 21.04], [-5.24, 0.67, 19.09], [-6.65, 2.74, 19.06], [-5.35, 6.74, 29.12], [-6.79, 4.7, 29.25], [-5.35, 4.69, 27.15], [-6.79, 6.74, 27.21], [-5.35, 6.74, 25.2], [-6.79, 4.69, 25.19], [-5.36, 4.68, 23.19], [-6.81, 6.73, 23.18], [-5.34, 6.69, 21.22], [-6.77, 4.66, 21.18], [-5.18, 4.76, 19.24], [-6.74, 6.71, 19.28], [-8.23, 2.66, 29.12], [-9.68, 0.62, 29.25], [-8.23, 0.61, 27.15], [-9.68, 2.65, 27.21], [-8.23, 2.65, 25.2], [-9.68, 0.61, 25.19], [-8.24, 0.6, 23.09], [-9.66, 2.64, 23.15], [-8.24, 2.63, 21.07], [-9.67, 0.62, 20.97], [-8.15, 0.75, 18.77], [-9.76, 2.72, 19.03], [-8.23, 6.74, 29.12], [-9.68, 4.7, 29.25], [-8.23, 4.69, 27.15], [-9.68, 6.74, 27.21], [-8.23, 6.74, 25.2], [-9.68, 4.69, 25.19], [-8.23, 4.68, 23.19], [-9.66, 6.73, 23.19], [-8.25, 6.7, 21.16], [-9.68, 4.66, 21.17], [-8.19, 4.75, 19.24], [-9.71, 6.68, 19.23], [-11.12, 2.66, 29.12], [-12.56, 0.62, 29.25], [-11.12, 0.61, 27.15], [-12.56, 2.65, 27.21], [-11.12, 2.65, 25.2], [-12.56, 0.61, 25.19], [-11.07, 0.6, 23.13], [-12.53, 2.65, 23.19], [-11.1, 2.65, 21.15], [-12.5, 0.61, 21.19], [-11.37, 0.73, 18.78], [-12.72, 2.68, 19.24], [-11.12, 6.74, 29.12], [-12.56, 4.7, 29.25], [-11.12, 4.69, 27.15], [-12.56, 6.74, 27.21], [-11.12, 6.74, 25.2], [-12.56, 4.69, 25.19], [-11.1, 4.68, 23.2], [-12.54, 6.73, 23.2], [-11.09, 6.68, 21.21], [-12.61, 4.68, 21.21], [-11.28, 4.76, 19.26], [-12.6, 6.77, 19.36]], "relaxed_positions_A": [[-8.12, 4.35, 6.69], [-9.92, 0.2, 6.72], [-9.92, 5.94, 6.59], [-9.92, 2.58, 7.25], [-8.11, 0.48, 8.16], [-8.11, 5.23, 8.83], [-8.12, 2.79, 9.09], [-9.91, 6.8, 9.12], [-8.11, 0.4, 10.61], [-9.92, 4.45, 10.67], [-9.91, 2.04, 10.79], [-9.92, 6.82, 11.49], [-8.11, 4.74, 12.26], [-8.1, 1.39, 12.93], [-8.11, 7.14, 13.08], [-9.92, 3.04, 13.09], [-8.1, 4.78, 14.65], [-9.93, 0.7, 14.6], [-9.91, 6.4, 14.86], [-9.9, 3.01, 15.48], [-8.11, 1.02, 16.37], [-8.13, 5.79, 17.14], [-8.15, 3.34, 17.1], [-9.87, 7.49, 16.99], [-4.51, 4.35, 6.69], [-6.31, 0.2, 6.72], [-6.31, 5.94, 6.59], [-6.31, 2.58, 7.25], [-4.51, 0.48, 8.16], [-4.5, 5.23, 8.83], [-4.51, 2.79, 9.09], [-6.3, 6.8, 9.12], [-4.5, 0.4, 10.61], [-6.32, 4.45, 10.67], [-6.31, 2.04, 10.79], [-6.31, 6.82, 11.49], [-4.51, 4.74, 12.26], [-4.49, 1.38, 12.95], [-4.53, 7.12, 13.07], [-6.3, 3.04, 13.11], [-4.5, 4.8, 14.65], [-6.29, 0.7, 14.63], [-6.31, 6.42, 14.87], [-6.33, 3.03, 15.53], [-4.5, 0.97, 16.56], [-4.6, 5.77, 17.08], [-4.55, 3.37, 17.08], [-6.36, 7.49, 17.02], [-0.91, 4.35, 6.69], [-2.71, 0.2, 6.72], [-2.71, 5.94, 6.59], [-2.71, 2.58, 7.25], [-0.9, 0.48, 8.16], [-0.89, 5.23, 8.83], [-0.91, 2.79, 9.09], [-2.7, 6.8, 9.12], [-0.9, 0.4, 10.61], [-2.71, 4.45, 10.67], [-2.7, 2.04, 10.79], [-2.7, 6.82, 11.49], [-0.9, 4.74, 12.26], [-0.9, 1.39, 13.03], [-0.91, 7.17, 13.09], [-2.69, 3.04, 13.14], [-0.89, 4.84, 14.65], [-2.82, 0.66, 14.64], [-2.72, 6.43, 14.92], [-2.73, 2.93, 15.57], [-0.93, 0.93, 17.45], [-0.87, 5.72, 17.0], [-0.9, 3.33, 16.98], [-2.73, 7.41, 17.15], [-11.73, 4.35, 6.69], [-13.52, 0.2, 6.72], [-13.52, 5.94, 6.59], [-13.53, 2.58, 7.25], [-11.72, 0.48, 8.16], [-11.71, 5.23, 8.83], [-11.73, 2.79, 9.09], [-13.51, 6.8, 9.12], [-11.71, 0.4, 10.61], [-13.53, 4.45, 10.67], [-13.52, 2.04, 10.79], [-13.52, 6.82, 11.49], [-11.72, 4.74, 12.26], [-11.74, 1.38, 12.93], [-11.7, 7.11, 13.07], [-13.53, 3.04, 13.13], [-11.73, 4.78, 14.66], [-13.42, 0.67, 14.62], [-13.5, 6.44, 14.93], [-13.48, 2.94, 15.58], [-11.73, 0.98, 16.44], [-11.62, 5.78, 17.12], [-11.61, 3.34, 17.11], [-13.49, 7.44, 17.14], [-14.0, 2.69, 29.15], [-1.02, 0.65, 29.28], [-14.0, 0.64, 27.19], [-1.02, 2.68, 27.24], [-14.0, 2.68, 25.23], [-1.02, 0.64, 25.22], [-13.96, 0.65, 23.24], [-1.01, 2.69, 23.25], [-14.0, 2.67, 21.27], [-1.01, 0.64, 21.34], [-14.06, 0.66, 19.4], [-1.05, 2.7, 19.35], [-14.0, 6.77, 29.15], [-1.02, 4.73, 29.28], [-14.0, 4.73, 27.19], [-1.02, 6.77, 27.24], [-14.0, 6.77, 25.23], [-1.02, 4.73, 25.22], [-14.0, 4.73, 23.2], [-1.01, 6.76, 23.26], [-14.03, 6.75, 21.26], [-1.05, 4.73, 21.16], [-14.14, 4.8, 19.08], [-1.04, 6.87, 19.28], [-2.46, 2.69, 29.15], [-3.9, 0.65, 29.28], [-2.46, 0.64, 27.19], [-3.9, 2.68, 27.24], [-2.46, 2.68, 25.23], [-3.9, 0.64, 25.22], [-2.49, 0.66, 23.26], [-3.94, 2.69, 23.23], [-2.47, 2.64, 21.3], [-3.96, 0.64, 21.24], [-2.39, 0.67, 19.41], [-3.8, 2.66, 19.28], [-2.46, 6.77, 29.15], [-3.9, 4.73, 29.28], [-2.46, 4.73, 27.19], [-3.9, 6.77, 27.24], [-2.46, 6.77, 25.23], [-3.9, 4.73, 25.22], [-2.46, 4.72, 23.19], [-3.92, 6.76, 23.24], [-2.45, 6.78, 21.29], [-3.84, 4.71, 21.2], [-2.43, 4.82, 18.81], [-3.85, 6.84, 19.35], [-5.35, 2.69, 29.15], [-6.79, 0.65, 29.28], [-5.35, 0.64, 27.19], [-6.79, 2.68, 27.24], [-5.35, 2.68, 25.23], [-6.79, 0.64, 25.22], [-5.39, 0.64, 23.18], [-6.81, 2.67, 23.18], [-5.36, 2.69, 21.16], [-6.81, 0.66, 21.06], [-5.25, 0.7, 19.08], [-6.65, 2.76, 19.06], [-5.35, 6.77, 29.15], [-6.79, 4.73, 29.28], [-5.35, 4.73, 27.19], [-6.79, 6.77, 27.24], [-5.35, 6.77, 25.23], [-6.79, 4.73, 25.22], [-5.36, 4.72, 23.21], [-6.8, 6.77, 23.2], [-5.34, 6.72, 21.23], [-6.76, 4.7, 21.2], [-5.18, 4.79, 19.25], [-6.75, 6.75, 19.29], [-8.23, 2.69, 29.15], [-9.67, 0.65, 29.28], [-8.23, 0.64, 27.19], [-9.67, 2.68, 27.24], [-8.23, 2.68, 25.23], [-9.67, 0.64, 25.22], [-8.24, 0.64, 23.11], [-9.66, 2.67, 23.18], [-8.24, 2.68, 21.07], [-9.67, 0.66, 21.01], [-8.15, 0.77, 18.75], [-9.76, 2.73, 19.03], [-8.23, 6.77, 29.15], [-9.67, 4.73, 29.28], [-8.23, 4.73, 27.19], [-9.67, 6.77, 27.24], [-8.23, 6.77, 25.23], [-9.67, 4.73, 25.22], [-8.23, 4.72, 23.21], [-9.66, 6.77, 23.21], [-8.24, 6.73, 21.19], [-9.68, 4.69, 21.19], [-8.19, 4.78, 19.28], [-9.71, 6.72, 19.26], [-11.12, 2.69, 29.15], [-12.56, 0.65, 29.28], [-11.12, 0.64, 27.19], [-12.56, 2.68, 27.24], [-11.12, 2.68, 25.23], [-12.56, 0.64, 25.22], [-11.07, 0.64, 23.15], [-12.53, 2.68, 23.22], [-11.1, 2.7, 21.14], [-12.49, 0.65, 21.2], [-11.35, 0.75, 18.79], [-12.7, 2.71, 19.24], [-11.12, 6.77, 29.15], [-12.56, 4.73, 29.28], [-11.12, 4.73, 27.19], [-12.56, 6.77, 27.24], [-11.12, 6.77, 25.23], [-12.56, 4.73, 25.22], [-11.1, 4.72, 23.22], [-12.54, 6.76, 23.23], [-11.09, 6.71, 21.23], [-12.62, 4.71, 21.22], [-11.26, 4.79, 19.28], [-12.59, 6.81, 19.36]], "largest_force_eV_per_A": 0.069}, "run_times": ["structure search with the learned potential PET-MAD and D3 (216 atoms): 384 s on 16 vCPUs (AMD EPYC).", "r²SCAN+rVV10 relaxation of a slab in our DFT code, 3 runs (96 to 216 atoms): 100 to 677 s each on 16 vCPUs (AMD EPYC).", "r²SCAN+rVV10 single point of a slab in our DFT code, 3 runs (96 to 216 atoms): 73 to 526 s each on 16 vCPUs (AMD EPYC, Intel Xeon)."]}